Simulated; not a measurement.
{"formula": "YFeNiP2", "space_group": "I-4m2", "property": "magnetic ground state among collinear orders", "method": {"name": "r²SCAN", "program": "dft", "known_error": "On metals of V to Ni other than oxides and halides in our tests, it told rightly whether a magnet has a net moment or is an antiferromagnet in 82 of 96, made strong magnets' net moments 14% too large on average, and gave moments to 13 of 22 that have no magnetic order. Its competing phases and elements may have used any of our builds. Put on one zero, their energies agreed within 0.13 meV per atom in nine of ten, but about one magnetic run in fifty ended in another state."}, "notes": ["The moments are spins alone, and a site's is that within a sphere whose radius is about 0.4 of its atom's shortest bond.", "Moments that are too large can reverse the polarisation's sign, as they do in iron.", "r²SCAN puts the magnetic metals Cr, Fe and Co too low in energy beside many of their compounds, so one that has been made can seem unstable, most of all where that element is among its competing phases.", "In our tests r²SCAN made most magnetic metals' net moments too large, a few by over half. A weak moment can be several times too large, and even a large one may not be real."], "caution": "Some of these results are doubtful; see the notes after them.", "structure": {"cell": {"a": 3.861, "c": 9.447}, "sites": [["Y", "2a", 0, 0, 0], ["Fe", "2c", 0, 0.5, 0.25], ["Ni", "2d", 0, 0.5, 0.75], ["P", "4e", 0, 0, 0.3724]], "relaxed_in": "r²SCAN", "starting_structure": "a calculated one from the Open Quantum Materials Database"}, "values": {"magnetic_order": "ferromagnetic", "kind_of_order_is_decided_in_this_method": false, "net_moment_μB_per_formula_unit": 1.83, "magnetisation_T": 0.3, "site_moments_μB": {"Fe": 1.65, "Ni": 0.24}, "spin_polarisation_at_fermi_level_percent": -6, "list_of_orders": [{"order": "parallel spins", "energy_meV_per_magnetic_atom": 0}, {"order": "spins opposed in none of the Fe–Fe pairs at 3.86 Å and 2/3 at 5.46 Å", "energy_meV_per_magnetic_atom": 2.6}, {"order": "spins opposed in all of the Fe–Fe pairs at 3.86 Å and 1/3 at 5.46 Å", "energy_meV_per_magnetic_atom": 19.6}, {"order": "spins opposed in 1/4 of the Fe–Fe pairs at 3.86 Å and 1/3 at 5.46 Å", "energy_meV_per_magnetic_atom": 38}]}, "ground_state": {"method": "r²SCAN", "program": "dft", "energy_above_hull_meV_per_atom": 41}, "notes_on_the_results": {"notes": ["By their coarse meshes of k-points, the list's energies can be several meV off.", "The polarisation is averaged over about 0.1 eV, and is negative since it favours the minority spin.", "The magnetic order is undecided, since the lowest states are too close to rank with confidence. One of them has opposed spins and no net moment, and the values are for another.", "This is the lowest state found from ten collinear starts. The list's distances and energies, per Fe, are from rougher runs with fewer k-points, on the structure relaxed from parallel spins. With the two compared states relaxed and with the full k-points, the best other state lies 1.8 meV per Fe higher. The list leaves out further states, from +92 up."]}}